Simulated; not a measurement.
{"formula": "Hf3NiIr2Zn2Al", "space_group": "Amm2", "property": "plasma frequency and Fermi velocity", "method": {"name": "r²SCAN", "program": "The DFT code and BoltzTraP2 26.3.1", "known_error": "In our tests on 28 metals, its plasma frequencies missed the measured ones by 13% in the median and were mostly too high, most of all in the magnets Fe and FeSn, at 1.7 and 2.6 times the measured."}, "notes": ["BoltzTraP2 interpolated the bands from 1612 irreducible k-points. The sums over the Fermi surface are at 300 K, without spin–orbit coupling. The plasma frequency is Drude's, unscreened. All electrons are taken to have one mean free path λ, which isn't calculated. Correlations that make electrons heavier are left out."], "structure": {"cell": {"a": 3.246, "b": 12.523, "c": 7.176}, "sites": [["Hf", "2a", 0, 0, 0], ["Hf", "4d", 0, 0.2011, 0.4176], ["Ni", "2a", 0, 0, 0.6077], ["Ir", "4e", 0.5, 0.1633, 0.1168], ["Zn", "4e", 0.5, 0.1291, 0.7388], ["Al", "2b", 0.5, 0, 0.3609]], "relaxed_in": "r²SCAN", "starting_structure": "a calculated one from the Open Quantum Materials Database"}, "values": {"plasma_frequency_eV": 3.1, "rms_fermi_velocity_1e5_m_per_s": 3.48, "resistivity_times_mean_free_path_1e-16_ohm_m2": 19.9, "lowest_plasma_frequency_eV": 2.44, "highest_plasma_frequency_eV": 4.04, "resistivity_times_mean_free_path_along_best_axis_1e-16_ohm_m2": 13.0, "resistivity_times_mean_free_path_along_worst_axis_1e-16_ohm_m2": 29.2}, "ground_state": {"method": "r²SCAN", "program": "dft", "energy_above_hull_meV_per_atom": 38, "magnetic_order": "none"}, "notes_on_the_results": {"notes": ["The plasma frequency is 4.04 eV along a, 2.55 along b and 2.44 along c, with a root mean square of 3.10. On their own k-mesh, these sums have 0.49 states per eV and atom at the Fermi level.", "The resistivity times λ is 13.0 × 10⁻¹⁶ Ω m² along a, 25.6 along b and 29.2 along c, with a harmonic mean of 19.9."]}, "run_times": {"this_property": ["r²SCAN single point with band energies (9 atoms, 288 k-points, bands at 100 k-points): 34 s on 4 vCPUs (AMD EPYC).", "r²SCAN single point with band energies, 7 runs (9 atoms, 288 k-points): from 24 s (bands at 320 k-points) to 45 s (bands at 806 k-points) on 16 vCPUs, summing to 3.5 min.", "BoltzTraP2, band interpolation and Boltzmann transport, 4 runs (9 atoms, 6 bands): from 3 s (100 irreducible k-points) to 14 s (1,612 irreducible k-points) on 4 vCPUs (Intel Xeon), summing to 25 s.", "Together these used 59 vCPU-minutes."]}}